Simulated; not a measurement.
{"material": "amorphous Hf₅₇Al₂₃Mg₂₀ oxide", "nominal_atomic_percent": {"Al": 8.57, "Hf": 21.23, "Mg": 7.45, "O": 62.76}, "how_its_cells_were_made": "The learned potential PET-MAD-S 1.6 cooled 6 melts of about 98 atoms (starting temperature 4000 to 4400 K) at 89 to 96 K/ps, with its pressure corrected to DFT's, to 45% of their starting temperature, and then to 300 K in a few ps. VASP, in r²SCAN+rVV10 without spin, then relaxed each glass's atoms and volume at 0 K. Springs kept the hot anions from pairing. So fast a quench leaves more disorder than a real glass has, and the composition may really crystallise or unmix.", "cell": "Number 4 of 6. One cell's values scatter about the glass's.", "atoms_in_the_cell": {"Al": 8, "Hf": 21, "Mg": 8, "O": 62}, "structure": {"method": "A learned potential's quench, last relaxed in r²SCAN+rVV10 by our DFT code.", "cubic_cell_side_angstrom": 10.515, "positions_angstrom": {"Al": [[2.28, 9.52, 1.36], [2.06, 4.79, 5.95], [6.93, 4.68, 2.25], [2.84, 7.05, 2.95], [4.8, 0.63, 5.03], [4.07, 4.34, 2.69], [4.85, 4.29, 5.48], [10.15, 4.82, 7.36]], "Hf": [[5.75, 5.29, 10.15], [6.7, 8.34, 9.41], [3.46, 7.56, 8.99], [2.23, 9.62, 5.62], [8.41, 9.41, 1.53], [6.32, 9.41, 6.7], [10.46, 7.12, 4.37], [0.54, 7.68, 7.5], [9.66, 0.44, 8.69], [9.33, 10.38, 4.89], [0.01, 1.17, 1.39], [0.97, 3.14, 9.39], [7.61, 2.27, 6.7], [6.33, 1.12, 9.98], [9.62, 3.6, 4.29], [0.41, 7.85, 0.1], [7.32, 7.6, 4.13], [4.41, 1.15, 1.88], [4.24, 3.63, 8.13], [1.81, 1.97, 6.57], [0.84, 4.54, 1.68]], "Mg": [[5.27, 8.32, 1.81], [2.72, 0.43, 9.25], [7.73, 6.61, 7.03], [8.5, 3.21, 10.19], [1.93, 1.92, 3.65], [8.83, 5.9, 9.9], [4.28, 7.4, 5.33], [7.33, 1.71, 3.1]], "O": [[0.74, 0.66, 5.06], [7.3, 6.26, 2.76], [3.09, 0.99, 4.98], [4.1, 5.48, 8.81], [2.2, 0.09, 7.33], [0.32, 2.71, 2.85], [0.85, 1.1, 9.95], [7.78, 8.44, 7.72], [6.38, 1.84, 1.34], [6.63, 9.71, 0.41], [7.88, 2.05, 8.71], [3.53, 3.24, 6.21], [2.59, 9.14, 10.09], [1.92, 0.67, 1.99], [7.05, 6.25, 8.95], [5.98, 3.81, 6.77], [3.4, 2.74, 2.57], [0.72, 6.0, 6.05], [6.18, 7.31, 5.8], [1.99, 7.88, 4.29], [9.72, 4.18, 8.97], [2.79, 2.31, 8.52], [3.62, 5.59, 5.66], [5.55, 1.01, 3.55], [10.21, 3.07, 0.59], [5.25, 4.76, 1.48], [0.15, 1.92, 7.71], [9.0, 3.95, 6.27], [0.18, 9.54, 1.17], [1.22, 3.41, 5.1], [7.52, 9.52, 5.08], [4.42, 9.45, 5.53], [9.56, 6.4, 7.96], [3.92, 9.71, 2.01], [8.76, 6.72, 5.3], [5.09, 7.3, 0.01], [10.39, 5.33, 3.44], [8.73, 0.42, 6.87], [4.51, 7.25, 3.31], [0.12, 8.82, 5.83], [10.45, 9.1, 8.82], [2.57, 5.3, 2.74], [2.56, 8.0, 7.06], [5.06, 8.27, 8.07], [6.37, 10.29, 8.54], [1.4, 4.21, 7.56], [8.06, 3.57, 3.03], [7.57, 4.69, 0.49], [5.61, 3.27, 9.47], [9.35, 8.5, 3.4], [4.36, 0.94, 10.34], [6.89, 8.92, 2.67], [5.38, 4.2, 3.88], [10.4, 6.0, 0.72], [5.98, 1.06, 6.27], [1.94, 7.74, 1.6], [8.49, 1.84, 4.86], [8.81, 0.61, 0.09], [9.01, 0.52, 2.75], [8.7, 7.94, 0.08], [2.08, 4.12, 0.19], [1.49, 6.9, 9.15]]}}, "density": {"method": "The volume that VASP's r²SCAN+rVV10 gave after the learned potential's quench.", "known_error": "It was 4% from the measured density (root mean square) in 45 oxide glasses and dense films.", "g_per_cm3": 7.36}, "thermal_conductivity": {"method": "Calculated by the harmonic theory of Allen and Feldman, in r²SCAN+rVV10 without spin, by our plane-wave PAW DFT code. That relaxed the cell's atoms again at its volume, to 0.003 eV/Å, and found its force constants by perturbation theory, at 500 eV and Γ. They were interpolated to 4×4×4 wavevectors, with the long-ranged forces of the Born charges. A mode's diffusivity sums its couplings to the others by the heat flux, and we gave that sum's delta function a Gaussian's standard deviation of 1.2 meV, which is four spacings of the lower half of the modes. The modes have Bose–Einstein statistics, and the structure is frozen at every temperature. Anharmonicity, the long free paths of sound waves, any electrons' heat and a film's interfaces are left out.", "known_error": "It usually reads low, and it failed its check on films. For about 55 bulk oxide glasses at room temperature, it gave a median 0.8 of the measured value, and 0.65 to 1.1 for eight in ten. About a quarter of those were measured as diffusivities, which we multiplied by our own heat capacities. For 19 oxide and nitride films the median was 0.8 too, but that range was 0.5 to 1.6, and it predicted the changes between one laboratory's films no better than assuming none. In–Zn and In–Ga–Zn oxides read 0.45 to 0.75, and no oxide of Hf or Zr could be checked. Other temperatures are nearly unchecked, and the cold values can be much lower still, as Si₃N₄'s was at 100 K.", "at_300_k_w_per_m_k": 0.886, "along_x_y_and_z_at_300_k_w_per_m_k": [0.85, 0.922, 0.885], "by_temperature_w_per_m_k": {"100 K": 0.384, "150 K": 0.564, "200 K": 0.706, "250 K": 0.81, "300 K": 0.886, "400 K": 0.981, "500 K": 1.03, "600 K": 1.07}}, "dielectric_response": {"method": "Perturbation theory in r²SCAN+rVV10 by our DFT code, on a shifted 2×2×2 mesh, with the ions' part from the harmonic modes at Γ. One soft mode can dominate that part in a cell.", "known_error": "These weren't themselves checked against measurements. In 356 oxide cells both constants were a median 2% above those of a method in VASP, whose static constant erred by about 25% against measured oxides. That one was 1.6 to 1.8 times too high for five of nine films with much La or Zr, and only 0.4 to 0.6 of the four highest measured constants, those of Nb₂O₅, SrTa₂O₆, LaLuO₃ and a bismuth borate.", "electronic_dielectric_constant": 3.81, "static_dielectric_constant": 16.5, "mean_born_charges_e": {"Al": 2.91, "Hf": 4.71, "Mg": 2.16, "O": -2.25}}, "run_times": ["r²SCAN+rVV10 relaxation, perturbation theory with a field and Allen–Feldman sums in our DFT code (99 atoms): 683 s on 16 vCPUs (AMD EPYC)."]}